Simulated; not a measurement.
{"fragment": "H", "formula": "H", "covered_by": "CO*, 8 in the cell, or 7.9 a nm²", "face": "Ru(0001)", "about": "Part of a network of reactions for the thermal atomic layer deposition of Ru on itself. The slab was cut from the crystal at rev-vdW-DF2's lattice (a = 2.711, c = 4.276 Å), and is 6.4 Å thick, with its lowest 50% of atoms held. In rev-vdW-DF2's tests of this slab with Cl, CO and an adatom, a finer k-mesh than the energies' moved an energy of adsorption by up to 0.01 eV (0.5%), a wider cell (where the site was the same) by 0.01 eV (0.6%), and more held layers by 0.07 eV (3.3%), where the percentages are of those energies' mean size.", "method": "Plane-wave PAW DFT in our DFT code. rev-vdW-DF2 made the structures and vibrations, from starts that learned potentials proposed, and r²SCAN+rVV10, optB88-vdW and RPBE are single points on those structures. optB88-vdW is close kin to rev-vdW-DF2, so their agreement shows little. RPBE has no dispersion, so it binds large fragments too weakly, to the slab and to each other. A star marks what is adsorbed. Energies are electronic, with no zero-point energy unless they say so. PET-MAD ran with D3 dispersion. The slab is Ru64, with its lowest 32 atoms held, in a cell of 1.02 nm² by 22.5 Å, with a dipole correction. Its k-mesh is 2×2 shifted for structures and 3×3 shifted for energies, which are extrapolated from a Gaussian smearing of 0.2 eV. Each energy had a search for lower electronic states. rev-vdW-DF2's also tested for a magnet, and the other methods have spin only where it found one. In a bond or a structure the slab's atoms are marked (s) and the layer's (l), and z is from the slab's highest atom under the layer alone. Atoms count as bonded within 1.22 times the sum of their covalent radii plus 0.1 Å, and hollows of different stacking aren't told apart. Wavenumbers are with the slab held still, so by the reduced mass the stretch of a bond to one of its atoms is too low, by up to about half where that atom is much the lighter. The layer is held still too, so the stretch of a heavy atom's bond to one of its light atoms can be several times too low. The layer's copies are spectators, and whatever the equation names is added to them. Every structure has that same count, which stay whole on the slab but are arranged anew, and its energy is taken against the layer alone, as its own search arranged it, which needn't be the lowest way. What is added can squeeze the spectators into the rest of a small cell, which can cost more than on a wide face at this coverage. Only a metal atom that is added, bare or in a complex, may bond to spectators, and not if one of its ligands is their like. Any other bond to one counts as another species, and so as another step. Whether such a layer would form, or last at a process's temperature, isn't tested here.", "the_layer_alone_in_rev-vdW-DF2": {"copies_by_their_bonds": {"C to 1 Ru": 8}}, "known_errors": ["Against 9 binding energies of H, O and small molecules on Ru, Rh and Ir, derived from measurements, the mean absolute error was 0.33 eV (29% of the mean size) in rev-vdW-DF2, 0.49 (43%) in r²SCAN+rVV10, 0.33 (29%) in optB88-vdW and 0.29 (25%) in RPBE. In rev-vdW-DF2, all of them were too strong. RPBE's error is mostly that of NH₃ and two alkanes, which it binds too weakly or not at all. In rev-vdW-DF2, 7 differences between them of over 0.2 eV (0.61 on average) were 25% off, and 100% had the right sign. So rev-vdW-DF2 missed our pass mark (0.2 eV and 25%, with differences under 50% off and 85% right in sign). Trends between faces are barely tested. No measured case had a halogen, a precursor or a large ligand, or was on Mo or a compound.", "That check is of clean faces. Among spectators only two values were checked, water's binding among O on Ru and CO's barrier to burning among O on Rh (with 0.44 of a layer, against the measured 0.5), and the mean absolute error was 0.18 eV (20% of the mean size) in rev-vdW-DF2, 0.33 (37%) in r²SCAN+rVV10, 0.18 (21%) in optB88-vdW and 0.27 (30%) in RPBE. These are too few for a pass.", "A lower arrangement may exist. A fragment that is no step's reactant has seldom had such a start.", "Of 161 random states and tops on covered faces, a search twice as long from another seed found one lower by over 0.1 eV for 29 (18%), by 1.12 eV at most, and only a higher one for 25. It found one for 1 of the 2 that had none.", "In 14 random cases with no spin in the narrower cells, VASP's r²SCAN+rVV10 gave the saddles' heights over their two ends within 0.008 eV of this program's on average (1.0% of their mean size), and 0.04 eV at worst."], "search": "The learned potential PET-MAD relaxed 56 starts, and then 64 changes to the lowest. Another learned potential relaxed the lowest again. DFT relaxed 5 of the proposed structures.", "reaction": "0.5 H2(g) → H*", "its_energy_eV": {"covered": {"rev-vdW-DF2": -0.51, "r²SCAN+rVV10": -0.58, "optB88-vdW": -0.36, "RPBE": -0.09, "range": "0.49 eV, 127% of their mean size (0.22 eV without RPBE)", "signs": "agree"}, "clean": {"rev-vdW-DF2": -0.62, "r²SCAN+rVV10": -0.73, "optB88-vdW": -0.56, "RPBE": -0.47}}, "rise_from_the_clean_face_eV": {"rev-vdW-DF2": 0.1, "r²SCAN+rVV10": 0.15, "optB88-vdW": 0.2, "RPBE": 0.38, "range": "0.28 eV, 135% of their mean size (0.10 eV without RPBE)", "signs": "agree"}, "in_rev-vdW-DF2": {"bonded": "H to 3 Ru", "bonded_on_the_clean_face": "H to 3 Ru", "bonds_to_the_slab_Å": {"H1–Ru(s)": [1.89, 1.89, 1.92]}, "bader_charge_e": -0.24, "work_function_eV": {"the_layer_alone": 6.34, "with_it": 6.46}, "wavenumbers_cm-1": "755 820 1143", "to_the_nearest_spectators_Å": ["H1–C(l) 3.31", "H1–C(l) 3.33", "H1–C(l) 3.78"], "structure_Å": "H1 0.00 0.00 0.99; Ru(s) 1.33 0.78 -0.11; Ru(s) -0.01 -1.55 -0.09; Ru(s) -1.37 0.77 -0.11; C(l) -1.90 -2.66 1.54; C(l) 0.36 3.19 1.86; C(l) 1.34 -3.44 1.82"}, "run_times": ["a search for a fragment's layers with the learned potential PET-MAD (104 atoms): 2,716 s on 16 vCPUs (AMD EPYC).", "anneals by molecular dynamics, and relaxations with a learned potential, and not DFT (80 atoms): 136 s on one shared H100.", "relaxations with a learned potential, and not DFT, 2 runs (80 to 81 atoms): 2 s each on one shared H100.", "rev-vdW-DF2 relaxation of a slab in our DFT code, 9 runs (80 to 81 atoms): 74 to 279 s each on 16 vCPUs (AMD EPYC, Intel Xeon).", "rev-vdW-DF2 single point on a slab in our DFT code, with a search for lower electronic states, 3 runs (80 to 81 atoms): 24 to 288 s each on 16 vCPUs (AMD EPYC).", "a search for a fragment's poses with the learned potential PET-MAD (65 atoms): 41 s on 16 vCPUs (AMD EPYC).", "a search for a fragment's poses among spectators with the learned potential PET-MAD (81 atoms): 243 s on 16 vCPUs (AMD EPYC).", "r²SCAN+rVV10 single point on a slab in our DFT code, with a search for lower electronic states, 2 runs (80 to 81 atoms): 116 to 203 s each on 16 vCPUs (AMD EPYC).", "optB88-vdW single point on a slab in our DFT code, with a search for lower electronic states, 2 runs (80 to 81 atoms): 41 to 57 s each on 16 vCPUs (AMD EPYC).", "RPBE single point on a slab in our DFT code, with a search for lower electronic states, 2 runs (80 to 81 atoms): 36 s each on 16 vCPUs (AMD EPYC).", "rev-vdW-DF2 force constants of an adsorbate by finite differences in our DFT code (81 atoms): 105 s on 16 vCPUs (AMD EPYC)."]}